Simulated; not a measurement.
{"formula": "Li3Al2", "space_group": "R-3m", "property": "relaxed structure and ground state", "method": {"name": "vdW-DF-cx", "program": "VASP 6.6.1", "in_general": "The crystal is relaxed with density functional theory in VASP, a plane-wave PAW code, using vdW-DF-cx, a nonlocal van der Waals functional, with spin. DFT starts from a learned potential's guess (PET-MAD or PET-OMat) where that lies near the starting structure, and from the starting structure too where the guess goes far. A few collinear magnetic orders are tried wherever a moment survives, and the relaxation keeps the starting symmetry unless such an order lowers it. All this is at 0 K, for perfectly ordered crystals, without zero-point energy, spin–orbit coupling or a Hubbard U. VASP gives the energies, forces and stresses, and our own optimiser moves the atoms and the cell, with the stress corrected for the finite cutoff."}, "values": {"volume_Å3_per_atom": 16.28, "density_g_per_cm3": 1.53, "formation_energy_eV_per_atom": -0.174, "band_gap_eV": 0.0, "magnetic_order": "none"}, "structure": {"cell": {"a": 4.47, "c": 14.114}, "sites": [["Li", "3a", 0, 0, 0], ["Li", "6c", 0, 0, 0.4027], ["Al", "6c", 0, 0, 0.1973]], "relaxed_in": "vdW-DF-cx", "starting_structure": "a calculated one from the Materials Project", "before_relaxation": {"space_group": "R-3m", "cell": {"a": 4.434, "c": 14.119}, "sites": [["Li", "3a", 0, 0, 0], ["Li", "6c", 0, 0, 0.4022], ["Al", "6c", 0, 0, 0.1964]]}}, "notes_on_the_results": {"notes": ["Relaxed Li₃Al₂: space group R-3m, 5 atoms in the primitive cell, 16.28 Å³ per atom, 1.53 g/cm³", "Neighbours: Li1 has 6 Li at 2.76 Å and 8 Al (2 at 2.79 and 6 at 3.22 Å). Li2 has 7 Al (3 at 2.75, 1 at 2.90 and 3 at 3.15 Å) and 7 Li (1 at 2.75, 3 at 2.76 and 3 at 3.24 Å). Al has 3 Al at 2.72 Å and 11 Li at 2.75 to 3.22 Å.", "Formation energy: −0.174 eV per atom, from bcc Li (space group Im-3m) and fcc Al (space group Fm-3m).", "Magnetism: no moments survive from a start with parallel spins.", "Band gap (vdW-DF-cx): none, so it is a metal. The density of states at the Fermi level, averaged over about 0.1 eV, is 0.20 per eV per atom."]}, "run_times": {"this_calculation": ["VASP, vdW-DF-cx single point, 2 runs (5 atoms): 18 s (4×4×4 k-mesh, spin-polarised, light settings) and 21 s (675 k-points) on 16 vCPUs.", "The learned potential PET-OMat, finite-difference Hessian to precondition DFT's relaxation, 2 runs (5 atoms): 10 to 11 s each on 4 vCPUs (AMD EPYC).", "VASP, vdW-DF-cx relaxation, 2 runs (5 atoms, 3 steps): 28 s (245 k-points) and 57 s (675 k-points) on 16 vCPUs (AMD EPYC).", "VASP, vdW-DF-cx single point with band energies (5 atoms, 675 k-points, bands at 165 k-points): 28 s on 16 vCPUs (AMD EPYC).", "Together these used 42 vCPU-minutes."]}}